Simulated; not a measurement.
{"formula": "PbPtF6", "space_group": "R-3m", "property": "Bader charges", "method": {"name": "r²SCAN, with Bader's analysis of the density", "program": "our DFT code", "known_error": "In our tests on over 100 crystals, our DFT code's and VASP's mean charges of an element differed by 0.01 e in the median, and by about 0.3 e at most, in perchlorates, where our DFT code's match a calculation with all the electrons."}, "notes": ["A Bader charge is not an oxidation state: in a salt it's usually smaller, and in an alloy it also counts how the atoms share the space.", "Our own script averages the atoms' charges, and gives any maximum of the density on a bond between two like atoms of a non-metal or metalloid to those atoms.", "The values leave out spin–orbit coupling.", "The remaining notes are on the crystal's structure and ground state.", "A real form can lie above another if it is made at high pressure or temperature. DFT can also misrank two forms, as r²SCAN puts rutile above anatase, and hcp Co above bcc.", "In our tests on compounds of Rh, Ir, Pd, Pt or Au with oxygen or a halogen, the gap in r²SCAN was typically 30 to 50% narrower than HSE06's, which may itself be too wide.", "With spin–orbit coupling a gap in r²SCAN is usually too narrow, so it needn't be nearer the real one than the gap without."], "caution": "The crystal's structure or ground state is in some doubt; see the notes after the results.", "structure": {"cell": {"a": 7.294, "c": 7.094}, "sites": [["Pb", "3a", 0, 0, 0], ["Pt", "3b", 0, 0, 0.5], ["F", "18h", 0.1184, 0.8816, 0.6743]], "relaxed_in": "r²SCAN", "starting_structure": "a calculated one from the Materials Project"}, "values": {"mean_charges_e": {"Pb": 1.71, "Pt": 2.02, "F": -0.62}, "mean_basin_volumes_Å3": {"Pb": 19.8, "Pt": 12.4, "F": 12.8}}, "ground_state": {"method": "r²SCAN", "program": "our DFT code", "energy_above_hull_meV_per_atom": 9, "magnetic_order": "none"}, "notes_on_the_results": {"notes": ["The remaining notes are on the crystal's structure and ground state.", "The crystal lies 9 meV per atom above another structure of this formula, one from our own calculations in space group R-3."]}, "run_times": {"this_property": ["Our DFT code, r²SCAN single point with Bader charges (8 atoms, 325 k-points): 7 s on 4 vCPUs (AMD EPYC)."]}}